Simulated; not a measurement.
{"formula": "Cs4TlCa3Br12", "space_group": "Im-3m", "property": "orbital make-up of the electronic states", "method": {"name": "r²SCAN+rVV10, with Löwdin's projections of the states", "program": "our DFT code", "known_error": "In our tests on 61 crystals, our DFT code and VASP agreed within 0.05 eV on a centre and 1 point on a share nine times in ten, but another choice of orbitals often changes a share by 10 to 60% of itself, and typically moves a centre by 0.1 eV, or by 0.3 for an early metal's d and 0.7 for a metal's p."}, "notes": ["Our DFT code projects the states on free atoms' orbitals, made orthogonal by Löwdin's method, and our own script averages over energy, so counts and shares are approximate.", "A shell's centre is the mean energy of the middle 80% of its filled states, over all its element's atoms, and its marks are the means around their 10% and 90% points. Its count includes its share of the bonds, so a formally empty shell has one too.", "Energies are from the valence-band top, and states are counted down to −17 eV. A shell may have gaps between its marks, so its centre is a mean and needn't be a level. Weight in a distant band can pull a mark far out, and the centre too.", "The shares of the highest filled and the lowest empty state are means over any states that are degenerate with them. Those within 0.3 eV can differ, since a flatter band nearby can outweigh that state.", "The rest of the states lies in shells that aren't named, such as most elements' outer s, or in no orbital, as between the atoms. Most metals' empty p shells aren't projected on, so their neighbours' counts and shares take in part of that weight.", "The empty d shell of Ca is projected on for the shares, and not for the counts.", "The empty d shell of Cs isn't projected on, so the other atoms' shares take in part of that weight.", "The d shell of Ca is wide enough to take in part of the neighbours' states, so its weight in the filled states can be too high.", "These states are calculated without spin–orbit coupling, which would split Br 4p, Cs 5p and Tl 6p.", "The remaining notes are on the crystal's structure and ground state.", "r²SCAN+rVV10 can choose the wrong magnetic order, or give one to a crystal that really has none."], "caution": "The crystal's structure or ground state is in some doubt; see the notes after the results.", "values": {"filled_shells": {"Cs 5p": {"electrons_per_atom": 6.0, "centre_eV": -7.89, "lower_mark_eV": -7.9, "upper_mark_eV": -7.9}, "Tl 6s": {"electrons_per_atom": 1.5, "centre_eV": -4.83, "lower_mark_eV": -8.0, "upper_mark_eV": -0.1}, "Tl 6p": {"electrons_per_atom": 1.2, "centre_eV": null, "lower_mark_eV": null, "upper_mark_eV": -2.9}, "Br 4p": {"electrons_per_atom": 5.7, "centre_eV": -2.31, "lower_mark_eV": -3.4, "upper_mark_eV": -1.6}}, "shares_within_0.3_eV_of_the_valence_band_top_percent": {"Br 4p": 51, "Tl 6s": 38, "Ca 3d": 5, "the rest": 6}, "shares_within_0.3_eV_of_the_conduction_band_bottom_percent": {"Br 4p": 49, "Tl 6s": 41, "Ca 3d": 4, "the rest": 6}, "shares_of_the_highest_filled_state_percent": {"Br 4p": 54, "Tl 6s": 38, "Ca 3d": 3, "the rest": 5}, "shares_of_the_lowest_empty_state_percent": {"Br 4p": 46, "Tl 6s": 40, "Ca 3d": 5, "the rest": 9}}, "structure": {"cell": {"a": 11.383}, "sites": [["Cs", "8c", 0.25, 0.25, 0.25], ["Tl", "2a", 0, 0, 0], ["Ca", "6b", 0, 0.5, 0.5], ["Br", "12d", 0.25, 0, 0.5], ["Br", "12e", 0.2533, 0, 0]], "relaxed_in": "r²SCAN+rVV10", "starting_structure": "a calculated one from the Alexandria database"}, "ground_state": {"method": "r²SCAN+rVV10", "program": "our DFT code", "energy_above_hull_meV_per_atom": 40, "magnetic_order": "antiferromagnetic", "kind_of_order_is_decided_in_this_method": false}, "notes_on_the_results": {"notes": ["Part of Tl 6p lies far down, among the s bands, which pull its lower mark down to −14.6 eV, and can pull its centre too, which comes out at −6.72 eV, so neither is given as a value.", "The highest energy at which Cs 5p holds most of the states is −7.81 eV, and the next band begins 1.50 eV above that.", "The remaining notes are on the crystal's structure and ground state.", "The ground state's band edges weren't searched for again with spin–orbit coupling, so its gap with that may be too wide.", "In r²SCAN+rVV10, a gap as narrow as this crystal's is often half the real one, or less.", "By the formula's charges, its Tl has a partly filled s shell, so in the real crystal those ions may split into two valences, and have no moments. In our tests the lowest forms of BaBiO₃, SrBiO₃ and BiO₂ had two Bi sites and no moments."]}, "run_times": {"this_property": ["Our DFT code, r²SCAN+rVV10 single point with density of states, 2 runs (40 atoms, 48 k-points, 144-point k-mesh for the density of states, spin-polarised): 17 to 21 min each on 16 vCPUs (Intel Xeon).", "Of these, the runs added for the analysis of the shells (methods run: r²SCAN+rVV10) used 4.6 vCPU-hours.", "Of these, the runs added for the analysis of the band edges (methods run: r²SCAN+rVV10) used 5.5 vCPU-hours.", "A calculation may also rest on runs that weren't added for it."]}}